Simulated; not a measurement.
{"material": "PbZr₀.₂₅Hf₀.₇₅O₃/LaSc₀.₂₅Y₀.₇₅O₃ on LaSc₀.₂₅Y₀.₇₅O₃(001)", "family": "junctions of perovskite oxides", "design": {"substrate": "LaSc0.25Y0.75O3", "face": "001", "first": "PbZr0.25Hf0.75O3", "second": "LaSc0.25Y0.75O3"}, "junction": "PbZr₀.₂₅Hf₀.₇₅O₃/LaSc₀.₂₅Y₀.₇₅O₃ on LaSc₀.₂₅Y₀.₇₅O₃(001)", "structure": "perovskite", "substrate": "LaSc₀.₂₅Y₀.₇₅O₃", "face": "(001)", "method": {"program": "dft", "version": "0.2.0 for most permittivities and relaxations of superlattices", "settings": "PAW at 520 eV. Each layer is relaxed in r²SCAN as a strained bulk crystal. Its band edges are those of a dielectric-dependent hybrid, which is PBE0 with its share of exact exchange set once to the inverse of the layer's electronic permittivity in r²SCAN. r²SCAN adds the shifts from a finer k-mesh and from spin–orbit coupling. The potentials at the atoms of an r²SCAN superlattice line up the two layers, whose middles are held while the interfaces relax, and the barriers are the mean of its two interfaces'."}, "check_against_measurements": {"summary": "The barrier for holes was compared with five measured junctions (Schafranek et al., 2011; Treske et al., 2015; Baniecki et al., 2017; Kim et al., 2019; Hoffmann et al., 2026), which are too few for a verdict. Two of the five are photoemission values that their authors think 0.3 and 0.4 eV too small, and two more junctions were left out since laboratories disagree. Its mean error was 0.58 eV in a value, more than the measured values' mean size of 0.34 eV, and 0.43 eV in a change between two junctions, which beats predicting no change (0.73 eV) only through one of the five. Two barriers calculated as 1.1 eV were measured as 0.16 and 0.30 eV, and one calculated as −0.54 eV as 0.15 eV. HSE06, which hadn't been chosen beforehand, did better on the same five, with 0.37 eV in a value and 0.16 eV in a change. The barrier for electrons did worse than predicting no change, with a mean error of 1.2 eV on six junctions, whose values were derived from valence offsets and gaps, or from tunnelling fits that their authors call underestimates (Kim et al., 2017 and 2019; Cho et al., 2021). Alloys and the gaps are unchecked.", "properties": {"barrier for holes": {"bar": "missed, with too few cases, an error in a change of 0.43 eV, against a bar of 0.35 and 0.73 for predicting no change, and an error in a value of 0.58 eV, against a bar of 0.17", "least_change_taken_as_resolved": "0.75 eV"}}, "failed": {"barrier for electrons": "an error in a change of 0.83 eV, against a bar of 0.13 and 0.27 for predicting no change"}}, "warnings": "An alloy is one small ordered cell, the interfaces are undoped, and the atoms don't vibrate. Whether a layer could be grown, or would relax its strain, separate or take another structure, is untested. Each bulk layer keeps a centre of inversion, so a ferroelectric is calculated unpolarised. The superlattice's free planes can polarise. In five junctions with a titanate, barring their moves in the plane changed the r²SCAN line-up by up to 0.05 eV. Relaxed in the DFT code's r²SCAN, eleven alloys' lattice constants lay from 0.1% below to 0.8% above the interpolated ones, so an alloy's strains can be out by that much. Two B cations in equal amounts are in rock-salt order, whose gap may be far from a random alloy's. The layers share an AO plane at one interface and a BO₂ plane at the other, and the barriers are the mean of the two. Those planes leave no charge even where the cations' valences differ, so any electron gas is left out.", "definitions": "The barrier for electrons is the second layer's conduction edge less the first's, and that for holes is the first's valence edge less the second's. Of the four methods, the last is the result, and the only one that the check against measurements speaks of. The substrate only sets the lattice in the plane. Strain is positive under tension, against a lattice that in an alloy is interpolated linearly between calculated ones.", "barriers_from_the_first_layer_into_the_second_eV": {"r²SCAN": {"electrons": 1.944, "holes": 0.196}, "HSE06": {"electrons": 2.459, "holes": 0.468}, "dielectric-dependent hybrid": {"electrons": 2.604, "holes": 0.724}, "that hybrid with spin–orbit coupling": {"electrons": 2.946, "holes": 0.706}}, "calculated_alignment": "straddling (type I)", "layers": [{"material": "PbZr₀.₂₅Hf₀.₇₅O₃", "is_an_ordered_model_of_an_alloy": true, "strains_along_the_cell_vectors_in_the_plane_percent": [1.92, 1.92], "principal_strains_in_the_plane_percent": [1.92, 1.92], "strain_along_the_growth_percent": -1.61, "mean_bonds_A": {"Zr–O": 2.116, "Hf–O": 2.104}, "mean_B_O_B_angles_degrees": {"in the plane": 161.3, "across the plane": 156.7}, "electronic_permittivity_r2scan": 5.78, "share_of_exact_exchange": 0.173, "orbitals_of_the_edges_r2scan": {"valence": {"O 2p": 0.778, "Pb 6s": 0.208, "Pb 6p": 0.009}, "conduction": {"O 2s": 0.14, "O 2p": 0.027, "Zr 4d": 0.01, "Hf 5s": 0.007, "Hf 5d": 0.03, "Pb 6p": 0.78}}, "gap_eV": {"r²SCAN": 2.562, "HSE06": 3.131, "dielectric-dependent hybrid": 3.281, "that hybrid with spin–orbit coupling": 2.957}, "structure_before_relaxing_A": {"symbols": ["O", "O", "O", "O", "O", "O", "O", "O", "O", "O", "O", "O", "Zr", "Hf", "Hf", "Hf", "Pb", "Pb", "Pb", "Pb"], "cell": [[5.934, 0.0, 0.0], [0.0, 5.934, 0.0], [0.0, 0.0, 8.13941]], "positions": [[1.33515, 1.63185, -0.203499], [4.30215, 1.33515, 0.203499], [1.63185, 4.59885, -0.203499], [4.59885, 4.30215, 0.203499], [0.29668, 0.0, 2.034852], [2.67032, 2.967, 2.034852], [1.33515, 1.63185, 4.273204], [4.30215, 1.33515, 3.866206], [1.63185, 4.59885, 4.273204], [4.59885, 4.30215, 3.866206], [-0.29668, 0.0, 6.104557], [3.26368, 2.967, 6.104557], [0.0, 0.0, 0.0], [2.967, 2.967, 0.0], [0.0, 0.0, 4.069705], [2.967, 2.967, 4.069705], [2.967, 0.0, 2.034852], [0.0, 2.967, 2.034852], [2.967, 0.0, 6.104557], [0.0, 2.967, 6.104557]]}, "structure_after_relaxing_A": {"symbols": ["O", "O", "O", "O", "O", "O", "O", "O", "O", "O", "O", "O", "Zr", "Hf", "Hf", "Hf", "Pb", "Pb", "Pb", "Pb"], "cell": [[5.934, 0.0, 0.0], [0.0, 5.934, 0.0], [-0.006173, 6.6e-05, 8.100808]], "positions": [[1.483063, 1.491499, 7.750317], [4.440333, 1.487312, 0.350553], [1.487494, 4.446754, 7.750255], [4.444764, 4.442567, 0.35049], [0.419585, -0.003841, 2.032791], [2.549955, 2.963157, 2.027093], [1.477904, 1.485375, 4.392411], [4.446575, 1.48233, 3.708212], [1.481253, 4.451736, 4.392595], [4.449924, 4.448691, 3.708397], [5.508242, 0.003908, 6.068017], [3.377873, 2.970909, 6.073715], [0.0, 0.0, -0.0], [2.967, 2.967, -0.0], [-0.003086, 3.3e-05, 4.050404], [2.963914, 2.967033, 4.050404], [3.086368, 0.00778, 2.027459], [-0.129109, 2.974254, 2.029706], [2.84146, -0.007714, 6.073349], [0.122937, 2.959812, 6.071102]]}}, {"material": "LaSc₀.₂₅Y₀.₇₅O₃", "is_an_ordered_model_of_an_alloy": true, "strains_along_the_cell_vectors_in_the_plane_percent": [0.0, 0.0], "principal_strains_in_the_plane_percent": [0.0, 0.0], "strain_along_the_growth_percent": 0.35, "mean_bonds_A": {"Sc–O": 2.145, "Y–O": 2.254}, "mean_B_O_B_angles_degrees": {"in the plane": 142.6, "across the plane": 138.9}, "electronic_permittivity_r2scan": 4.34, "share_of_exact_exchange": 0.23, "orbitals_of_the_edges_r2scan": {"valence": {"O 2p": 0.936, "Y 4p": 0.007, "La 5p": 0.022, "La 5d": 0.014, "La 4f": 0.009}, "conduction": {"O 2p": 0.023, "Sc 3d": 0.266, "Y 4d": 0.242, "La 5d": 0.103, "La 4f": 0.364}}, "gap_eV": {"r²SCAN": 4.703, "HSE06": 6.058, "dielectric-dependent hybrid": 6.608, "that hybrid with spin–orbit coupling": 6.61}, "structure_before_relaxing_A": {"symbols": ["O", "O", "O", "O", "O", "O", "O", "O", "O", "O", "O", "O", "Sc", "Y", "Y", "Y", "La", "La", "La", "La"], "cell": [[5.934, 0.0, 0.0], [0.0, 5.934, 0.0], [0.0, 0.0, 8.391]], "positions": [[1.33515, 1.63185, -0.209799], [4.30215, 1.33515, 0.209799], [1.63185, 4.59885, -0.209799], [4.59885, 4.30215, 0.209799], [0.296667, 0.0, 2.09775], [2.670333, 2.967, 2.09775], [1.33515, 1.63185, 4.405299], [4.30215, 1.33515, 3.985701], [1.63185, 4.59885, 4.405299], [4.59885, 4.30215, 3.985701], [-0.296667, 0.0, 6.29325], [3.263667, 2.967, 6.29325], [0.0, 0.0, 0.0], [2.967, 2.967, 0.0], [0.0, 0.0, 4.1955], [2.967, 2.967, 4.1955], [2.967, 0.0, 2.09775], [0.0, 2.967, 2.09775], [2.967, 0.0, 6.29325], [0.0, 2.967, 6.29325]]}, "structure_after_relaxing_A": {"symbols": ["O", "O", "O", "O", "O", "O", "O", "O", "O", "O", "O", "O", "Sc", "Y", "Y", "Y", "La", "La", "La", "La"], "cell": [[5.934, 0.0, 0.0], [0.0, 5.934, 0.0], [0.022416, -0.057332, 8.420692]], "positions": [[1.159833, 1.68704, 7.921924], [4.218113, 1.144006, 0.505057], [1.738304, 4.732662, 7.915635], [4.796583, 4.189628, 0.498768], [0.721244, 0.284758, 2.028189], [2.233852, 3.269162, 2.098887], [1.158932, 1.791031, 4.806023], [4.124531, 1.114341, 3.599576], [1.831885, 4.762328, 4.821116], [4.797485, 4.085638, 3.614668], [5.235172, -0.34209, 6.392503], [3.722564, 2.607506, 6.321804], [0.0, -0.0, 0.0], [2.967, 2.967, -0.0], [0.011208, -0.028666, 4.210346], [2.978208, 2.938334, 4.210346], [3.056037, -0.269207, 2.045297], [-0.067071, 2.674714, 2.039862], [2.900379, 0.211875, 6.375395], [0.089487, 3.201954, 6.38083]]}}], "superlattice": {"thicknesses_A": {"LaSc₀.₂₅Y₀.₇₅O₃": 23.2, "PbZr₀.₂₅Hf₀.₇₅O₃": 26.3}, "atoms_held": [1, 3, 6, 8, 11, 14, 17, 20, 23, 26, 29, 31, 34, 36, 39, 42, 45, 48, 51, 53, 56, 59, 63, 66, 70, 73, 76, 79, 82, 85, 89, 92, 95, 98, 102, 105, 108, 111, 115, 118], "structure_before_relaxing_A": {"symbols": ["O", "O", "O", "O", "O", "O", "O", "O", "O", "O", "O", "O", "O", "O", "O", "O", "O", "O", "O", "O", "O", "O", "O", "O", "O", "O", "O", "O", "O", "O", "O", "O", "O", "Sc", "Sc", "Sc", "Y", "Y", "Y", "Y", "Y", "Y", "Y", "Y", "La", "La", "La", "La", "La", "La", "La", "La", "La", "La", "La", "O", "O", "O", "O", "O", "O", "O", "O", "O", "O", "O", "O", "O", "O", "O", "O", "O", "O", "O", "O", "O", "O", "O", "O", "O", "O", "O", "O", "O", "O", "O", "O", "O", "O", "O", "O", "O", "O", "O", "Zr", "Zr", "Zr", "Hf", "Hf", "Hf", "Hf", "Hf", "Hf", "Hf", "Hf", "Hf", "Hf", "Pb", "Pb", "Pb", "Pb", "Pb", "Pb", "Pb", "Pb", "Pb", "Pb", "Pb", "Pb", "Pb"], "cell": [[5.934, 0.0, 0.0], [0.0, 5.934, 0.0], [0.041582, -0.157448, 49.484529]], "positions": [[1.178999, 1.586923, 48.985761], [1.159833, 1.68704, 7.921924], [1.182249, 1.629708, 16.342616], [4.240529, 1.086674, 8.925749], [4.262945, 1.029342, 17.346441], [1.75747, 4.632545, 48.979472], [1.738304, 4.732662, 7.915635], [1.76072, 4.67533, 16.336327], [4.818999, 4.132296, 8.91946], [4.841415, 4.074964, 17.340152], [0.721244, 0.284758, 2.028189], [0.74366, 0.227426, 10.448881], [0.766076, 0.170094, 18.869573], [2.233852, 3.269162, 2.098887], [2.256268, 3.21183, 10.519579], [2.278684, 3.154498, 18.940271], [1.158932, 1.791031, 4.806023], [1.181348, 1.733699, 13.226715], [1.203764, 1.676367, 21.647407], [4.124531, 1.114341, 3.599576], [4.146947, 1.057009, 12.020268], [4.169363, 0.999677, 20.44096], [1.831885, 4.762328, 4.821116], [1.854301, 4.704996, 13.241808], [1.876717, 4.647664, 21.6625], [4.797485, 4.085638, 3.614668], [4.819901, 4.028306, 12.03536], [4.842317, 3.970974, 20.456052], [5.235172, 5.59191, 6.392503], [5.257588, 5.534578, 14.813195], [3.722564, 2.607506, 6.321804], [3.74498, 2.550174, 14.742496], [3.767396, 2.492842, 23.163188], [-0.0, -0.0, 0.0], [0.022416, 5.876668, 8.420692], [0.044832, 5.819336, 16.841384], [2.989416, 2.909668, 8.420692], [3.011832, 2.852336, 16.841384], [0.011208, 5.905334, 4.210346], [0.033624, 5.848002, 12.631038], [0.05604, 5.79067, 21.05173], [2.978208, 2.938334, 4.210346], [3.000624, 2.881002, 12.631038], [3.02304, 2.82367, 21.05173], [3.056037, 5.664793, 2.045297], [3.078453, 5.607461, 10.465989], [3.100869, 5.550129, 18.886681], [5.866929, 2.674714, 2.039862], [5.889345, 2.617382, 10.460554], [5.911761, 2.56005, 18.881246], [2.900379, 0.211875, 6.375395], [2.922795, 0.154543, 14.796087], [0.089487, 3.201954, 6.38083], [0.111903, 3.144622, 14.801522], [0.134319, 3.08729, 23.222214], [1.549336, 1.333786, 24.831614], [1.543163, 1.333852, 32.932422], [1.53699, 1.333918, 41.03323], [4.500433, 1.329665, 25.532658], [4.49426, 1.329731, 33.633466], [4.488087, 1.329797, 41.734274], [4.440333, 1.487312, 0.350553], [1.553767, 4.289041, 24.831552], [1.547594, 4.289107, 32.93236], [1.541421, 4.289173, 41.033168], [4.504864, 4.28492, 25.532595], [4.498691, 4.284986, 33.633403], [4.492518, 4.285052, 41.734211], [4.444764, 4.442567, 0.35049], [0.479685, 5.772512, 27.214896], [0.473512, 5.772578, 35.315704], [0.467339, 5.772644, 43.416512], [2.610055, 2.80551, 27.209198], [2.603882, 2.805576, 35.310006], [2.597709, 2.805642, 43.410814], [1.538004, 1.327728, 29.574516], [1.531831, 1.327794, 37.675324], [1.525658, 1.32786, 45.776132], [4.506675, 1.324683, 28.890317], [4.500502, 1.324749, 36.991125], [4.494329, 1.324815, 45.091933], [1.541353, 4.294089, 29.5747], [1.53518, 4.294155, 37.675508], [1.529007, 4.294221, 45.776316], [4.510024, 4.291044, 28.890502], [4.503851, 4.29111, 36.99131], [4.497678, 4.291176, 45.092118], [5.574515, 5.780195, 23.149314], [5.568342, 5.780261, 31.250122], [5.562169, 5.780327, 39.35093], [5.555996, 5.780393, 47.451738], [3.437973, 2.813262, 31.25582], [3.4318, 2.813328, 39.356628], [3.425627, 2.813394, 47.457436], [0.0601, 5.776353, 25.182105], [0.053927, 5.776419, 33.282913], [0.047754, 5.776485, 41.383721], [3.0271, 2.809353, 25.182105], [3.020927, 2.809419, 33.282913], [3.014754, 2.809485, 41.383721], [2.967, 2.967, 0.0], [0.057014, 5.776386, 29.232509], [0.050841, 5.776452, 37.333317], [0.044668, 5.776518, 45.434125], [3.024014, 2.809386, 29.232509], [3.017841, 2.809452, 37.333317], [3.011668, 2.809518, 45.434125], [3.146468, 5.784133, 27.209564], [3.140295, 5.784199, 35.310372], [3.134122, 5.784265, 43.41118], [5.864991, 2.816607, 27.211811], [5.858818, 2.816673, 35.312619], [5.852645, 2.816739, 43.413427], [2.907733, 5.768573, 23.154646], [2.90156, 5.768639, 31.255454], [2.895387, 5.768705, 39.356262], [2.889214, 5.768771, 47.45707], [0.183037, 2.802165, 31.253207], [0.176864, 2.802231, 39.354015], [0.170691, 2.802297, 47.454823]]}, "structure_after_relaxing_A": {"symbols": ["O", "O", "O", "O", "O", "O", "O", "O", "O", "O", "O", "O", "O", "O", "O", "O", "O", "O", "O", "O", "O", "O", "O", "O", "O", "O", "O", "O", "O", "O", "O", "O", "O", "Sc", "Sc", "Sc", "Y", "Y", "Y", "Y", "Y", "Y", "Y", "Y", "La", "La", "La", "La", "La", "La", "La", "La", "La", "La", "La", "O", "O", "O", "O", "O", "O", "O", "O", "O", "O", "O", "O", "O", "O", "O", "O", "O", "O", "O", "O", "O", "O", "O", "O", "O", "O", "O", "O", "O", "O", "O", "O", "O", "O", "O", "O", "O", "O", "O", "Zr", "Zr", "Zr", "Hf", "Hf", "Hf", "Hf", "Hf", "Hf", "Hf", "Hf", "Hf", "Hf", "Pb", "Pb", "Pb", "Pb", "Pb", "Pb", "Pb", "Pb", "Pb", "Pb", "Pb", "Pb", "Pb"], "cell": [[5.934, 0.0, 0.0], [0.0, 5.934, 0.0], [0.041582, -0.157448, 49.484529]], "positions": [[1.318338, 1.621621, 49.33587], [1.159833, 1.68704, 7.921924], [1.181429, 1.622367, 16.32094], [4.240529, 1.086674, 8.925749], [4.249777, 1.017103, 17.315101], [1.816298, 4.583962, 49.33487], [1.738304, 4.732662, 7.915635], [1.757103, 4.670114, 16.327448], [4.818999, 4.132296, 8.91946], [4.82602, 4.077766, 17.344219], [0.650667, 0.253753, 2.074601], [0.74366, 0.227426, 10.448881], [0.755987, 0.16162, 18.832248], [2.343681, 3.212267, 2.056049], [2.256268, 3.21183, 10.519579], [2.266844, 3.148666, 18.917252], [1.164155, 1.804555, 4.789344], [1.181348, 1.733699, 13.226715], [0.986336, 1.832737, 21.419826], [4.111316, 1.103053, 3.601858], [4.146947, 1.057009, 12.020268], [4.151904, 1.024878, 20.359085], [1.856997, 4.780797, 4.779848], [1.854301, 4.704996, 13.241808], [1.797121, 4.607946, 21.558481], [4.856591, 4.042942, 3.663817], [4.819901, 4.028306, 12.03536], [4.765994, 3.999104, 20.477357], [5.234074, 5.592773, 6.400172], [5.257588, 5.534578, 14.813195], [3.724865, 2.603346, 6.320787], [3.74498, 2.550174, 14.742496], [3.643632, 2.833189, 23.188531], [0.058019, -0.067017, 0.078664], [0.022416, 5.876668, 8.420692], [0.035279, 5.823364, 16.824635], [2.989416, 2.909668, 8.420692], [3.006367, 2.839534, 16.830654], [-0.006878, 5.912275, 4.233604], [0.033624, 5.848002, 12.631038], [0.03589, 5.812483, 20.961894], [3.003443, 2.944515, 4.216171], [3.000624, 2.881002, 12.631038], [2.970635, 2.765527, 21.017131], [3.015663, 5.710193, 2.010713], [3.078453, 5.607461, 10.465989], [3.087715, 5.519105, 18.845745], [5.880357, 2.696019, 2.031295], [5.889345, 2.617382, 10.460554], [5.896216, 2.570122, 18.903505], [2.895132, 0.214003, 6.373431], [2.922795, 0.154543, 14.796087], [0.089232, 3.20077, 6.373363], [0.111903, 3.144622, 14.801522], [0.10032, 3.114207, 23.105528], [1.36189, 1.537778, 24.76692], [1.543163, 1.333852, 32.932422], [1.564516, 1.337187, 41.053259], [4.367882, 1.211475, 25.464291], [4.49426, 1.329731, 33.633466], [4.584822, 1.449256, 41.668639], [4.271171, 1.398682, 0.516353], [1.64983, 4.388386, 24.789448], [1.547594, 4.289107, 32.93236], [1.510573, 4.290104, 41.054428], [4.65981, 4.136553, 25.470315], [4.498691, 4.284986, 33.633403], [4.389298, 4.409321, 41.661789], [4.596699, 4.309583, 0.539359], [0.398135, 5.599852, 27.19411], [0.473512, 5.772578, 35.315704], [0.35893, 5.97347, 43.442967], [2.710004, 2.633953, 27.194674], [2.603882, 2.805576, 35.310006], [2.702433, 2.996239, 43.429516], [1.585185, 1.264195, 29.50099], [1.531831, 1.327794, 37.675324], [1.463534, 1.438673, 45.706221], [4.44999, 1.238463, 28.956835], [4.500502, 1.324749, 36.991125], [4.544886, 1.418009, 45.219162], [1.513911, 4.236915, 29.505622], [1.53518, 4.294155, 37.675508], [1.60792, 4.410131, 45.700081], [4.569129, 4.217464, 28.948837], [4.503851, 4.29111, 36.99131], [4.441624, 4.383235, 45.219892], [5.496718, 5.545624, 23.191058], [5.626372, 5.612568, 31.236328], [5.562169, 5.780327, 39.35093], [5.703313, 5.9941, 47.512973], [3.392869, 2.649775, 31.245065], [3.4318, 2.813328, 39.356628], [3.296627, 3.006204, 47.515817], [0.044591, 5.910005, 25.146003], [0.053927, 5.776419, 33.282913], [0.022657, 5.734595, 41.37312], [3.049309, 2.871035, 25.141626], [3.020927, 2.809419, 33.282913], [3.03633, 2.773088, 41.36694], [2.948185, 2.938028, 0.063916], [0.060005, 5.855274, 29.227317], [0.050841, 5.776452, 37.333317], [0.03984, 5.69767, 45.485884], [3.037792, 2.891328, 29.226053], [3.017841, 2.809452, 37.333317], [3.009948, 2.744475, 45.460302], [3.114232, 6.100125, 27.248979], [3.140295, 5.784199, 35.310372], [3.074032, 5.443056, 43.457988], [5.921578, 3.150577, 27.213691], [5.858818, 2.816673, 35.312619], [5.909181, 2.460077, 43.460105], [2.943881, 5.771233, 23.129261], [2.924647, 6.061801, 31.23885], [2.895387, 5.768705, 39.356262], [2.936119, 5.472818, 47.456913], [0.172852, 3.088991, 31.236022], [0.176864, 2.802231, 39.354015], [0.104062, 2.432624, 47.470618]]}}, "run_times": ["r²SCAN relaxation of a strained layer in the DFT code, 4 runs (20 atoms): 42 to 73 s each on 16 vCPUs (AMD EPYC).", "r²SCAN bands and permittivity of a strained layer in the DFT code, 2 runs (20 atoms): 85 to 125 s each on 16 vCPUs (AMD EPYC).", "r²SCAN, HSE06, dielectric-dependent hybrid and spin–orbit levels of a strained layer in the DFT code, 2 runs (20 atoms): 235 to 449 s each on 16 vCPUs (AMD EPYC, Intel Xeon).", "r²SCAN relaxation of the superlattice (120 atoms): 591 s on 16 vCPUs (Intel Xeon)."]}